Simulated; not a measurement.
{"formula": "SrHfO3", "space_group": "Cmcm", "property": "Seebeck coefficient against doping and temperature", "of": {"carriers": "holes"}, "method": {"name": "Boltzmann equation at a constant relaxation time, on r²SCAN's bands with spin–orbit coupling", "program": "The DFT code and BoltzTraP2 26.3.1", "known_error": "In our only tests with gaps over 1 eV in r²SCAN, on three oxides and TiCoSb, whose gaps reach 2.2 eV, it fell short of all 14 measured coefficients, typically by a third. Our checks add no k-points between the lines that a note describes, so a value can occasionally be off by several times what they show, above all where many bands cross near an edge, as in a supercell."}, "notes": ["Each mass is that of one parabolic band with as many holes and the same conductivity or Seebeck coefficient.", "The values without an axis are for grains of all orientations side by side.", "While one sign of carrier conducts, the coefficient depends on how the relaxation time changes with energy, and not on its length. The second set of values has scattering in proportion to the density of states, which in doped crystals missed measurements by more, nearly always falling short, and sometimes had the wrong sign.", "Doping only moves the Fermi level in the static crystal's bands, which is crude at 10²¹ per cm³. Phonon drag and polarons are left out, and whether the crystal can be so doped or so heated isn't calculated.", "The remaining notes are on the crystal's structure and ground state.", "The gap in r²SCAN is typically 20 to 30% too narrow, by our tests."], "caution": "Some of these results are doubtful; see the notes after them.", "values": {"net_doping_per_cm3": [1e+18, 1e+19, 1e+20, 1e+21], "seebeck_coefficient_microvolt_per_K": {"300 K": [709, 511, 317, 152], "600 K": [827, 628, 431, 242], "900 K": [881, 683, 485, 290]}, "seebeck_coefficient_with_scattering_by_density_of_states_microvolt_per_K": {"300 K": [635, 437, 242, 76], "600 K": [745, 547, 350, 166], "900 K": [814, 616, 418, 228]}, "seebeck_coefficient_by_axis_microvolt_per_K": {"a": {"300 K": [749, 551, 360, 210], "600 K": [881, 683, 485, 292], "900 K": [920, 722, 523, 325]}, "b": {"300 K": [710, 512, 317, 147], "600 K": [816, 618, 421, 231], "900 K": [868, 670, 472, 277]}, "c": {"300 K": [698, 500, 305, 136], "600 K": [812, 613, 416, 229], "900 K": [871, 673, 475, 282]}}, "conductivity_over_relaxation_time_1e18_per_ohm_m_s": {"300 K": [0.011, 0.11, 1.1, 9.6], "600 K": [0.0085, 0.085, 0.84, 8.0], "900 K": [0.0071, 0.071, 0.71, 6.9]}, "conductivity_over_relaxation_time_by_axis_1e18_per_ohm_m_s": {"a": {"300 K": [0.004, 0.04, 0.4, 4.1], "600 K": [0.0047, 0.048, 0.48, 4.9], "900 K": [0.005, 0.05, 0.5, 5.0]}, "b": {"300 K": [0.015, 0.15, 1.5, 13], "600 K": [0.011, 0.11, 1.1, 10], "900 K": [0.0088, 0.088, 0.87, 8.4]}, "c": {"300 K": [0.014, 0.14, 1.4, 12], "600 K": [0.0097, 0.097, 0.96, 8.8], "900 K": [0.0076, 0.076, 0.76, 7.3]}}, "fermi_level_below_the_valence_band_top_eV": {"300 K": [-0.15, -0.09, -0.03, 0.05], "600 K": [-0.37, -0.25, -0.13, 0.0], "900 K": [-0.61, -0.43, -0.25, -0.06]}, "conductivity_mass_in_electron_masses": {"300 K": [2.5, 2.5, 2.6, 2.9], "600 K": [3.3, 3.3, 3.3, 3.5], "900 K": [4.0, 4.0, 4.0, 4.1]}, "seebeck_mass_in_electron_masses": {"300 K": [5.3, 5.3, 5.4, 6.2], "600 K": [6.6, 6.6, 6.6, 6.9], "900 K": [6.7, 6.7, 6.7, 6.8]}, "highest_power_factor_over_relaxation_time_1e10_W_per_m_K2_s": {"300 K": 22, "600 K": 47, "900 K": 58}, "doping_at_that_power_factor_per_cm3": {"300 K": 1e+21, "600 K": 1e+21, "900 K": 1e+21}, "seebeck_coefficient_at_that_power_factor_microvolt_per_K": {"300 K": 152, "600 K": 242, "900 K": 290}, "gap_of_these_bands_eV": 4.54}, "structure": {"cell": {"a": 8.13, "b": 8.225, "c": 8.183}, "sites": [["Sr", "4c", 0, 0.0065, 0.25], ["Sr", "4c", 0, 0.51, 0.25], ["Hf", "8d", 0.25, 0.25, 0], ["O", "8e", 0.2143, 0, 0], ["O", "8f", 0, 0.2832, 0.0434], ["O", "8g", 0.2053, 0.746, 0.25]], "relaxed_in": "r²SCAN", "starting_structure": "a calculated one from the Materials Project"}, "ground_state": {"method": "r²SCAN", "program": "dft", "energy_above_hull_meV_per_atom": 0, "magnetic_order": "none"}, "notes_on_the_results": {"notes": ["The bands have a gap of 4.54 eV, against a gap of 4.58 eV without spin–orbit coupling.", "Within 0.3 eV of their top, the valence bands have maxima at a point near k = (0.28, 0, 0) (one valley), at Γ (one valley, shared by 2 bands, 0.03 eV lower), at Γ (one valley, 0.10 eV lower), at a point near k = (0.86, 0, 0.1) (one valley, 0.10 eV lower) and further off at other points. Here k is in the reciprocal axes of the conventional cell. Valleys with a barrier of under 15 meV between them count as one. Where two bands cross, the interpolation can make the crossing look like a valley.", "The sums count the calculated bands' states within 1.2 eV of the band edges, with BoltzTraP2's limit on the Fermi function's argument (fd._FD_XMAX) set to 60. For the second set, our script finds the mean squared velocity at each energy in bins of 0.005 meV, on up to eight randomly shifted k-meshes.", "BoltzTraP2 interpolated the bands from 523 k-points that symmetry leaves distinct, and misses further points near the edges by about 1 meV. The crystal's lattice planes lie up to 8.2 Å apart, so each k-point near a band edge was put on a line of 12 across the zone, at right angles to those planes. As a check, the sums were repeated with lines of half as many, and with a Fourier series that is smoother from one line to the next, each time with other random shifts. That changes the given tables of Seebeck coefficients and conductivities by 3% or less, with a coefficient's size taken as at least 86 μV/K and at most 500.", "The highest power factor is sought among the dopings of 10¹⁷ to 10²¹ per cm³ that give the coefficient the carriers' own sign, and leave the Fermi level within 0.5 eV of the gap. At 300, 600 and 900 K it is still rising at one of those limits."]}, "run_times": {"this_property": ["r²SCAN+SOC single point with band energies, 5 runs (20 atoms, 32 k-points): from 34 s (bands at 36 k-points) to 2.7 min (bands at 174 k-points) on 16 vCPUs, summing to 7.9 min.", "BoltzTraP2, band interpolation and Boltzmann transport, 3 runs (20 atoms, 19 bands): from 32 s (357 irreducible k-points) to 36 s (523 irreducible k-points) on 4 vCPUs (AMD EPYC), summing to 1.7 min.", "BoltzTraP2, band interpolation and search for valleys (20 atoms, 19 bands, 180 irreducible k-points): 3 s on 4 vCPUs (AMD EPYC).", "Together these used 2.2 vCPU-hours."]}}